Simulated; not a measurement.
{"reaction": "SiH2Br2 + NH3 → SiHBr2(NH2) + H2", "what": "Exchange of H in dibromosilane with NH3, in the gas", "ligands": {"NH2": "amido"}, "about": "Each species is calculated as one uncharged molecule in vacuum, in its lowest form found, whatever its form in a real solid, liquid or vapour. Molecules are chosen to fill series, and some have never been made.", "series": ["Exchange of H in SiH2Z2 with NH3, in the gas", "Exchange of H in SiH2Br2 with a co-reactant, in the gas"], "method": {"program": "The DFT code, in Gaussian basis sets, with all electrons and scalar relativity (X2C).", "structures": "Shapes, conformers and spins were searched with the learned potential OrbMol-v2. The lowest few of each spin were then relaxed in PBE0-D3(BJ), which also gave the harmonic vibrations. That used x2c-TZVPPall on C and H, and the energies' basis on other atoms.", "energies": "Single points on those structures, each with a search for lower electronic states, in x2c-TZVPPall (quadruple zeta from K on) with added diffuse functions, and with no counterpoise correction. Open shells are unrestricted, and so is a singlet where that lowers it. Each species has the spin that is lowest in ωB97M-V, which is the main method. ωB97M(2) is a double hybrid.", "CCSD(T)": "On restricted Hartree–Fock orbitals, in x2c-TZVPPall, plus MP2's change on going to x2c-QZVPPall with added diffuse functions. Hf to Hg instead have cc-pwCVTZ-PP and cc-pwCVQZ-PP, with core potentials. The valence is correlated, with any shells just under it, and the rest is frozen. It isn't extrapolated to a complete basis.", "thermal_terms": "An ideal gas at 1 bar, of rigid rotors with PBE0-D3(BJ)'s unscaled harmonic vibrations. The entropy of modes under about 100 cm⁻¹ is damped by Grimme's formula. Only one conformer counts, so entropies and free energies of floppy molecules are rough. All the methods share these terms, and the spin–orbit shift.", "charges_and_bond_orders": "Intrinsic charges and spin populations come from the DFT code's own form of intrinsic atomic orbitals, and bond orders are Wiberg–Mayer indices in similar orbitals.", "spin_orbit_coupling": "Only degenerate radicals' first-order lowering is counted, from their PBE0 orbitals, or for a free atom from the DFT code's built-in PBE atom."}, "check_against_measurements": "On 30 measured exchange enthalpies (nearly all the mean, per ligand, of replacing all of a centre's halides, methyls or hydrides with HF or water), ωB97M-V is off by a mean of 5 kJ/mol (11%), and passes the marks that were set beforehand. Its changes between like molecules are 19% off, and 58 of the 58 clear ones have the right sign. The other methods' mean errors are PBE0-D3(BJ) 15% on 32, r²SCAN-D4 10% on 32, ωB97M(2) 9.7%, CCSD(T) 7.6%. Cases that the two ωB97M functionals were probably fitted to don't count for those.", "check_of_the_search": "Of 139 random reactions that were searched again, with 2.5 times the effort and other random starts, 0 of 263 species and 2 of 32 saddles came out over 4 kJ/mol lower. The largest fall in a barrier was 41 kJ/mol (13%). The reaction enthalpies moved by a mean of 0.1 kJ/mol (0.04%). That leaves out 1 whose repeat hadn't ended.", "products_less_reactants": {"enthalpy_at_298_K_kJ_per_mol": {"ωB97M-V": -56.8, "PBE0-D3(BJ)": -51.9, "r²SCAN-D4": -59.4, "ωB97M(2)": -55.9, "CCSD(T)": -56.7}, "agreement": "The 5 values agree on its sign. They span 8 kJ/mol, or 13% of ωB97M-V's.", "its_parts_kJ_per_mol": {"ωB97M-V electronic energy": -43.6, "spin–orbit shift": 0.0, "PBE0-D3(BJ) zero-point energy": -16.8, "heating to 298 K": 3.5}, "PBE0-D3(BJ)_entropy_at_298_K_J_per_mol_K": -15, "ωB97M-V_Gibbs_energy_at_1_bar_kJ_per_mol": {"298 K": -52, "500 K": -50, "700 K": -49}, "D3(BJ)_dispersion's_part_of_PBE0's_value_kJ_per_mol": -4.6}, "barrier": {"path": "One step, in the reactant's spin, in which one molecule of the co-reactant binds to the centre, and passes a hydrogen to the leaving ligand's donor atom. No other mechanism was searched, and one may be faster. Any complex of the two reactants isn't calculated here. Where a Lewis acid meets a base such as NH3 or H2O, the barrier from their complex can be higher by 100 kJ/mol or more.", "search": "It's the lowest found in 16 tries with the learned potential OrbMol-v2, refined in PBE0-D3(BJ). It was followed downhill to both sides in PBE0-D3(BJ) too.", "check_against_measurements": "This kind of step is unchecked, as the check had no such case. A check on 9 measured activation energies (of β-hydride elimination from alkyls of B, Al and Ga, and of the decay of SiH4, Si2H6 and GeH4) missed its marks, as only 5 gave a saddle in PBE0. With ωB97M-V added for such saddles, 9 of the same cases give one, and ωB97M-V is off by a mean of 10 kJ/mol (6.3%), and most on Si2H6, whose saddle lies under its products. Its changes between like molecules are 83% off, and too few are clear for a verdict.", "from_the_separate_reactants_to_the_saddle_without_tunnelling": {"enthalpy_at_298_K_kJ_per_mol": {"ωB97M-V": 144.4, "PBE0-D3(BJ)": 128.6, "r²SCAN-D4": 127.0, "ωB97M(2)": 150.6, "CCSD(T)": 152.7}, "agreement": "The 5 values agree on its sign. They span 26 kJ/mol, or 18% of ωB97M-V's.", "its_parts_kJ_per_mol": {"ωB97M-V electronic energy": 152.9, "spin–orbit shift": 0.0, "PBE0-D3(BJ) zero-point energy": -3.9, "heating to 298 K": -4.6}, "PBE0-D3(BJ)_entropy_at_298_K_J_per_mol_K": -142, "ωB97M-V_Gibbs_energy_at_1_bar_kJ_per_mol": {"298 K": 187, "500 K": 216, "700 K": 245}, "D3(BJ)_dispersion's_part_of_PBE0's_value_kJ_per_mol": -10.0}, "saddle_in_PBE0-D3(BJ)": {"imaginary_wavenumber_cm⁻¹": 1490, "breaking": [{"bond": "N–H", "length_Å": 1.255, "order": 0.45}, {"bond": "Si–H", "length_Å": 1.774, "order": 0.37}], "forming": [{"bond": "H–H", "length_Å": 1.093, "order": 0.32}, {"bond": "Si–N", "length_Å": 1.837, "order": 0.63}], "moving_hydrogen's_intrinsic_charge_e": 0.26, "centre's_intrinsic_charge_e": 0.9, "atoms_Å": "Si 0.000 0.000 0.000; H -0.297 0.484 -1.356; H -1.632 0.568 0.403; Br 2.239 -0.425 -0.343; Br -0.631 -1.992 0.747; N 0.225 1.324 1.254; H -0.992 1.261 0.953; H 0.378 0.972 2.193; H 0.906 2.046 1.046"}}, "rates": {"method": "Transition-state theory for this one path, with no tunnelling or recrossing, for a free precursor molecule in 100 Pa of the co-reactant. It's capped where the step or its reverse would outrun the collisions of hard spheres 5 Å across. Where the two bind by over about 90 kJ/mol, most of the precursor can be held as their complex, and reacts more slowly than this. It's the forward rate alone, in the high-pressure limit, so a small molecule at a reactor's pressure can be far slower, and a surface far faster. The rates aren't checked against measurements, and an error of 10 kJ/mol changes one 8-fold at 300 °C. The methods share their entropies, whose error can be tenfold too, and isn't in the spread.", "200 °C": {"log10_of_the_rate_per_s": {"ωB97M-V": -13.4, "PBE0-D3(BJ)": -11.7, "r²SCAN-D4": -11.5, "ωB97M(2)": -14.1, "CCSD(T)": -14.3}, "spread_across_methods_in_powers_of_ten": 2.8, "in_ωB97M-V": {"set_by": "the saddle", "ΔH_kJ_per_mol": 145, "log10_of_the_prefactor_of_exp(−ΔH/RT)_per_s": 2.5}}, "300 °C": {"log10_of_the_rate_per_s": {"ωB97M-V": -10.6, "PBE0-D3(BJ)": -9.1, "r²SCAN-D4": -9.0, "ωB97M(2)": -11.1, "CCSD(T)": -11.3}, "spread_across_methods_in_powers_of_ten": 2.3, "in_ωB97M-V": {"set_by": "the saddle", "ΔH_kJ_per_mol": 145, "log10_of_the_prefactor_of_exp(−ΔH/RT)_per_s": 2.7}}, "400 °C": {"log10_of_the_rate_per_s": {"ωB97M-V": -8.5, "PBE0-D3(BJ)": -7.3, "r²SCAN-D4": -7.2, "ωB97M(2)": -9.0, "CCSD(T)": -9.2}, "spread_across_methods_in_powers_of_ten": 2.0, "in_ωB97M-V": {"set_by": "the saddle", "ΔH_kJ_per_mol": 146, "log10_of_the_prefactor_of_exp(−ΔH/RT)_per_s": 2.8}}}, "species": [{"species": "SiH2Br2", "name": "dibromosilane", "formula": "H2Br2Si", "spin": "singlet", "starts_relaxed": {"by the learned potential": 16, "by DFT, until clearly higher": 3}, "in_PBE0-D3(BJ)": {"bonds_to_the_centre": [{"ligand": "H", "count": 2, "distances_Å": {"Si–H": 1.475}, "bond_order": 0.91, "relaxed_force_constant_N_per_m": 294, "ligand's_intrinsic_charge_e": -0.11}, {"ligand": "Br", "count": 2, "distances_Å": {"Si–Br": 2.205}, "bond_order": 0.95, "relaxed_force_constant_N_per_m": 237, "ligand's_intrinsic_charge_e": -0.25}], "angles_degrees": {"Br–Si–Br": [111], "Br–Si–H": [108], "H–Si–H": [113]}, "centre's_charge_e": {"intrinsic": 0.72, "Bader": 2.69}, "dipole_moment_D": 1.04, "highest_filled_level_eV": -8.6, "orbital_gap_eV": 7.78, "zero_point_energy_kJ_per_mol": 50.9, "entropy_at_298_K_J_per_mol_K": 310, "strongest_harmonic_infrared_bands_[cm⁻¹,km/mol]": [[469, 100], [832, 256], [935, 101], [2258, 57], [2276, 58]], "atoms_Å": "Si 0.000 0.000 0.000; H -0.042 1.092 -0.991; H -0.880 0.251 1.157; Br 2.071 -0.198 0.731; Br -0.661 -1.856 -0.988"}}, {"species": "NH3", "name": "ammonia", "formula": "H3N", "smiles": "N", "spin": "singlet"}, {"species": "SiHBr2(NH2)", "name": "aminodibromosilane", "formula": "H3Br2NSi", "spin": "singlet", "starts_relaxed": {"by the learned potential": 24, "by DFT, until clearly higher": 4}, "in_PBE0-D3(BJ)": {"bonds_to_the_centre": [{"ligand": "H", "count": 1, "distances_Å": {"Si–H": 1.472}, "bond_order": 0.88, "relaxed_force_constant_N_per_m": 298, "ligand's_intrinsic_charge_e": -0.12}, {"ligand": "Br", "count": 1, "distances_Å": {"Si–Br": 2.205}, "bond_order": 0.94, "relaxed_force_constant_N_per_m": 234, "ligand's_intrinsic_charge_e": -0.26}, {"ligand": "Br", "count": 1, "distances_Å": {"Si–Br": 2.224}, "bond_order": 0.88, "relaxed_force_constant_N_per_m": 215, "ligand's_intrinsic_charge_e": -0.29}, {"ligand": "NH2", "count": 1, "distances_Å": {"Si–N": 1.695}, "bond_order": 0.93, "relaxed_force_constant_N_per_m": 427, "ligand's_intrinsic_charge_e": -0.33}], "angles_degrees": {"Br–Si–Br": [108], "Br–Si–H": [106, 111], "Br–Si–N": [107, 115], "H–Si–N": [110]}, "centre's_charge_e": {"intrinsic": 1.0, "Bader": 2.83}, "dipole_moment_D": 2.19, "highest_filled_level_eV": -8.04, "orbital_gap_eV": 7.59, "zero_point_energy_kJ_per_mol": 98.4, "entropy_at_298_K_J_per_mol_K": 357, "strongest_harmonic_infrared_bands_[cm⁻¹,km/mol]": [[407, 108], [470, 228], [808, 127], [899, 202], [1571, 65]], "atoms_Å": "Si 0.000 0.000 0.000; H 0.377 -1.342 -0.474; Br -0.598 1.283 -1.690; Br 1.838 0.875 0.896; N -1.329 -0.106 1.046; H -1.300 -0.745 1.825; H -1.866 0.718 1.263"}}, {"species": "H2", "name": "hydrogen", "formula": "H2", "smiles": "[H][H]", "spin": "singlet"}], "run_times": ["search over shapes, conformers and spins, with the learned potential OrbMol-v2, 4 runs (2 to 7 atoms): 10 to 40 s each on 4 vCPUs (AMD EPYC).", "PBE0-D3(BJ) relaxations and vibrations, in the DFT code, 4 runs (2 to 7 atoms): 3 to 326 s each on 4 vCPUs (AMD EPYC).", "single points in four functionals, with PBE0's charges and bond orders, in the DFT code, 5 runs (2 to 9 atoms): 10 to 105 s each on 4 vCPUs (AMD EPYC).", "CCSD(T) in a triple-zeta basis, and MP2 in a quadruple-zeta one, in the DFT code, 2 runs (5 to 7 atoms): 16 to 48 s each on 8 vCPUs (AMD EPYC).", "CCSD(T) in a triple-zeta basis, and MP2 in a quadruple-zeta one, in the DFT code, 2 runs (2 to 4 atoms): 3 s each on 4 vCPUs (AMD EPYC).", "search for the saddle point, with the learned potential OrbMol-v2 (9 atoms): 93 s on 4 vCPUs (AMD EPYC).", "PBE0-D3(BJ) saddle search and vibrations, in the DFT code (9 atoms): 480 s on 4 vCPUs (AMD EPYC).", "CCSD(T) in a triple-zeta basis, and MP2 in a quadruple-zeta one, in the DFT code (9 atoms): 33 s on 16 vCPUs (AMD EPYC)."]}